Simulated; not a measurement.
{"material": "amorphous SiO₂/largely crystalline HfO₂ with an oxide layer of 75% Pb and 25% Sr", "family": "dipole layers between amorphous silica and largely crystalline hafnia", "design": {"dopant": "Pb", "codopant": "Sr", "share": 25}, "added_cations_1e14_per_cm2": {"Pb": 5.44, "Sr": 1.81}, "method": "Learned potentials made this structure. NEP89 quenched the two films, and PET-MAD relaxed them, and then, with every mass set to 25 u, melted the middle of the stack at 5000 K, held it at 3200 K for 4.5 ps, cooled it to 1400 K in 9 ps and then to 100 K, and relaxed it. r²SCAN at 500 eV (PAW, Γ point, dipole correction) then relaxed it for up to 12 steps, towards 0.12 eV/Å. Atoms tagged 0 stayed where the potentials put them, and those tagged 2 moved as one body. The undoped stacks' and crystalline oxides' values were calculated beforehand in the DFT code, with the same PAW files. A threshold shift is the vacuum step of a blank, which is the same stack with a layer of HfO₂, less this stack's.", "check_against_measurements": "This method missed its check: for six elements, differences between mean shifts were 0.32 V off, where 0.25 was allowed and predicting no change gives 0.44. That supports a large change's direction, and not its size. The other quantities are unchecked. No measured shift was compared for Pb. Measured with Sr alone, in other stacks: the most negative of five caps of unknown dose (Kirsch et al., Applied Physics Letters, 2008), whose shifts were 0.25 to 0.6 V in size (Sivasubramani et al., VLSI Symposium 2007).", "limits": "There is no silicon channel, gate metal or fixed charge, and the layer was put at the interface by hand. The potentials have no explicit long-range electrostatics. PET-MAD's energies favour large dipoles more than r²SCAN's do, so it probably exaggerates differences between layers. The slab's free faces can set its gap. The melt's height is fixed by an assumed volume for each oxide, which the added thickness mostly repeats.", "note": "This is one small glass. Its step scatters from glass to glass by 0.6 to 1.2 V, depending on the layer, so only the mean of many is a prediction. A state's shares are as the DFT code divides it among the atoms, and another division would give other shares.", "zero_of_the_shifts": "The blank only adds HfO₂ to HfO₂, which should shift nothing, yet its vacuum step lies 0.26 ± 0.05 V from that of the stack with no layer, for an unknown cause. So the zero of these shifts is unsure by about that much, and those from the blank were mostly more negative than the measured ones.", "threshold_shift_of_all_cells_V": {"mean": -1.01, "standard_error": 0.082, "cells": 128, "mean_from_the_stack_with_no_layer": -0.745}, "r2SCAN": {"vacuum_step_hafnia_less_silica_eV": 0.671, "slab_gap_eV": 2.915, "highest_filled_state_shares": {"Si": 0.02, "O": 0.8, "Hf": 0.02, "Pb": 0.16, "Sr": 0.0}, "lowest_empty_state_shares": {"Si": 0.02, "O": 0.33, "Hf": 0.01, "Pb": 0.64, "Sr": 0.0}, "threshold_shift_V": -2.646, "largest_force_left_eV_per_angstrom": 0.114, "dopants": {"Pb": {"effective_coordination_number": 3.4, "oxygen_bond_angstrom": 2.318, "share_of_its_oxygens_on_Si": 0.81, "share_of_its_oxygens_on_Hf": 0.48}, "Sr": {"effective_coordination_number": 3.9, "oxygen_bond_angstrom": 2.471, "share_of_its_oxygens_on_Si": 0.5, "share_of_its_oxygens_on_Hf": 0.5}}, "Si_O_Si_bridges": 38, "oxygens_on_one_Si": 20, "O_O_bonds": 0}, "structure_from_the_learned_potentials": {"cell_angstrom": [10.5, 10.5, 30.0], "elements": "Si Si O O O Si O Si Si O O Si O O Si O O O O O O Si O O Si Si Si Si O O O Si O O O O Si O Si O O O O O Si O O O Si O O Si O Si O O Si O O O Si O Si O O O O O Si O Si O O O O Hf O Hf O Hf O O Hf O Hf Hf O O Hf O O O Hf O Hf O Hf O O O Hf O Hf O Hf Hf O Hf O O O O O O O O O O O O Hf O O O O Hf Hf O O Hf O O O Hf Hf Hf O Hf O O Hf O O O Pb Pb O O Pb Pb Pb Sr Pb O O O O O Sr O", "tags": "0110110001000111101101101011110110011101111111001001001110100000110001002121111122221222211212122111112211122121112121212212121212222122211122111111111111111111", "positions_angstrom": [[5.265, 9.789, 6.461], [7.486, 5.846, 9.551], [4.426, 7.002, 18.419], [4.364, 3.748, 6.866], [0.782, 5.019, 11.408], [3.848, 6.339, 17.037], [2.082, 4.79, 7.517], [4.171, 7.804, 8.475], [0.012, 1.104, 7.188], [7.536, 3.46, 12.939], [4.382, 6.175, 8.194], [0.307, 8.926, 6.197], [2.952, 1.602, 7.671], [10.095, 3.388, 13.893], [10.406, 8.694, 11.294], [8.676, 1.231, 13.372], [6.752, 3.377, 16.215], [5.263, 8.869, 7.839], [9.732, 2.976, 11.394], [9.574, 10.043, 11.743], [6.665, 4.502, 8.987], [8.389, 10.22, 12.858], [1.793, 2.915, 9.441], [0.81, 10.486, 6.3], [10.338, 7.492, 16.927], [8.231, 9.89, 6.434], [3.053, 9.522, 10.809], [5.891, 4.528, 15.435], [1.541, 9.034, 11.173], [0.963, 8.272, 16.122], [0.596, 0.721, 8.686], [5.939, 3.164, 12.768], [8.311, 9.057, 13.919], [3.448, 6.298, 5.826], [4.139, 8.991, 5.535], [8.621, 5.252, 10.643], [4.356, 0.034, 17.384], [7.43, 2.069, 10.179], [2.056, 1.378, 9.004], [7.122, 5.603, 15.339], [9.554, 8.395, 9.911], [2.365, 5.741, 17.38], [6.79, 7.011, 10.389], [5.279, 4.061, 13.973], [10.031, 4.437, 10.599], [5.316, 9.801, 14.3], [1.498, 8.148, 5.406], [10.365, 4.466, 8.993], [8.997, 2.757, 12.897], [6.758, 9.815, 5.775], [2.825, 8.132, 7.616], [6.33, 3.154, 9.864], [8.307, 6.558, 8.286], [2.994, 7.885, 6.009], [3.854, 8.356, 9.964], [2.881, 0.435, 10.0], [5.397, 0.006, 12.903], [8.932, 0.849, 6.825], [4.152, 9.963, 11.934], [9.318, 9.075, 5.508], [3.603, 5.219, 7.086], [0.397, 2.699, 7.078], [4.455, 2.186, 7.473], [5.073, 0.924, 6.636], [5.541, 3.628, 11.254], [5.405, 1.642, 12.965], [5.297, 2.321, 8.872], [10.45, 8.149, 7.615], [1.056, 3.74, 8.187], [10.133, 7.485, 12.27], [9.045, 8.014, 8.445], [8.076, 9.159, 7.867], [2.096, 5.676, 24.534], [1.802, 3.096, 16.915], [9.092, 5.676, 24.531], [8.988, 8.572, 19.131], [9.147, 7.093, 20.63], [3.841, 5.977, 20.418], [3.078, 0.061, 16.422], [7.348, 0.747, 20.524], [9.085, 2.866, 24.59], [2.091, 0.425, 24.54], [0.343, 1.717, 24.168], [0.347, 0.464, 22.585], [9.268, 3.279, 19.361], [9.099, 9.555, 23.071], [9.097, 0.427, 24.542], [0.342, 3.19, 22.782], [3.844, 6.965, 24.167], [2.108, 4.588, 20.88], [5.56, 9.734, 20.917], [5.594, 8.115, 24.594], [7.394, 5.942, 20.414], [5.59, 0.425, 24.527], [8.431, 4.676, 16.726], [7.352, 0.458, 22.584], [2.095, 4.303, 23.063], [8.957, 4.52, 20.949], [3.343, 2.15, 19.545], [7.282, 7.391, 18.906], [5.294, 3.01, 19.3], [5.534, 1.723, 20.784], [9.089, 4.301, 23.065], [7.33, 5.712, 22.585], [0.506, 6.159, 20.391], [3.825, 0.488, 20.532], [3.961, 4.506, 18.967], [5.587, 4.305, 23.067], [2.096, 2.868, 24.591], [0.279, 4.701, 19.005], [2.094, 8.118, 24.593], [7.303, 2.299, 19.026], [10.306, 10.136, 18.741], [3.938, 9.886, 18.86], [7.348, 8.436, 22.782], [9.085, 1.797, 20.756], [5.589, 5.673, 24.545], [9.053, 9.77, 20.958], [3.832, 0.456, 22.579], [2.236, 7.119, 20.436], [5.595, 9.547, 23.064], [5.587, 2.866, 24.591], [2.027, 10.173, 20.935], [3.845, 8.432, 22.774], [7.321, 9.959, 18.998], [3.839, 1.716, 24.161], [2.059, 3.681, 18.801], [3.841, 3.18, 22.766], [5.1, 1.488, 17.656], [7.343, 6.965, 24.169], [0.347, 8.436, 22.772], [0.348, 5.713, 22.58], [7.337, 3.186, 22.772], [0.214, 0.528, 20.448], [0.347, 6.969, 24.163], [2.096, 9.554, 23.065], [3.848, 5.709, 22.583], [5.666, 8.531, 19.194], [3.929, 7.382, 15.811], [5.561, 7.066, 20.705], [7.34, 1.719, 24.163], [9.099, 8.115, 24.594], [0.101, 7.334, 18.565], [5.79, 4.461, 20.764], [6.641, 8.246, 15.508], [2.69, 8.89, 14.851], [7.906, 4.878, 18.601], [5.564, 9.458, 17.135], [1.516, 4.821, 15.609], [8.069, 6.827, 12.602], [7.297, 1.227, 16.928], [0.781, 0.904, 16.954], [1.498, 3.404, 12.614], [9.295, 2.971, 17.217], [0.653, 2.169, 19.315], [4.708, 5.052, 16.397], [8.934, 8.329, 17.009], [6.856, 10.189, 12.106], [6.797, 10.386, 9.727], [10.015, 5.941, 16.33]]}, "structure_after_r2SCAN": {"cell_angstrom": [10.5, 10.5, 30.0], "elements": "Si Si O O O Si O Si Si O O Si O O Si O O O O O O Si O O Si Si Si Si O O O Si O O O O Si O Si O O O O O Si O O O Si O O Si O Si O O Si O O O Si O Si O O O O O Si O Si O O O O Hf O Hf O Hf O O Hf O Hf Hf O O Hf O O O Hf O Hf O Hf O O O Hf O Hf O Hf Hf O Hf O O O O O O O O O O O O Hf O O O O Hf Hf O O Hf O O O Hf Hf Hf O Hf O O Hf O O O Pb Pb O O Pb Pb Pb Sr Pb O O O O O Sr O", "tags": "0110110001000111101101101011110110011101111111001001001110100000110001002121111122221222211212122111112211122121112121212212121212222122211122111111111111111111", "positions_angstrom": [[5.265, 9.789, 6.461], [7.453, 5.871, 9.548], [4.134, 7.107, 18.332], [4.364, 3.748, 6.866], [0.7, 5.02, 11.434], [3.573, 6.467, 16.94], [2.082, 4.79, 7.517], [4.171, 7.804, 8.475], [0.012, 1.104, 7.188], [7.409, 3.421, 12.945], [4.382, 6.175, 8.194], [0.307, 8.926, 6.197], [2.952, 1.602, 7.671], [9.941, 3.431, 13.881], [10.354, 8.714, 11.304], [8.632, 1.216, 13.375], [6.465, 3.495, 16.161], [5.263, 8.869, 7.839], [9.634, 2.982, 11.387], [9.422, 10.027, 11.689], [6.665, 4.502, 8.987], [8.273, 10.226, 12.843], [1.796, 2.914, 9.428], [0.81, 10.486, 6.3], [10.029, 7.592, 16.848], [8.231, 9.89, 6.434], [3.003, 9.524, 10.8], [5.645, 4.647, 15.349], [1.47, 9.095, 11.14], [0.645, 8.362, 16.017], [0.596, 0.721, 8.686], [5.805, 3.224, 12.724], [8.18, 9.015, 13.855], [3.448, 6.298, 5.826], [4.139, 8.991, 5.535], [8.587, 5.282, 10.63], [4.023, 0.148, 17.316], [7.391, 2.077, 10.2], [2.056, 1.378, 9.004], [6.888, 5.707, 15.237], [9.545, 8.358, 9.916], [2.08, 5.907, 17.264], [6.714, 7.048, 10.321], [5.103, 4.154, 13.869], [9.972, 4.431, 10.598], [5.19, 9.979, 14.339], [1.498, 8.148, 5.406], [10.365, 4.466, 8.993], [8.888, 2.755, 12.873], [6.758, 9.815, 5.775], [2.825, 8.132, 7.616], [6.307, 3.171, 9.863], [8.307, 6.558, 8.286], [2.994, 7.885, 6.009], [3.805, 8.36, 9.954], [2.886, 0.431, 9.98], [5.266, 0.092, 12.904], [8.932, 0.849, 6.825], [4.06, 9.949, 11.957], [9.318, 9.075, 5.508], [3.603, 5.219, 7.086], [0.397, 2.699, 7.078], [4.455, 2.186, 7.473], [5.073, 0.924, 6.636], [5.482, 3.693, 11.2], [5.204, 1.723, 12.878], [5.297, 2.321, 8.872], [10.45, 8.149, 7.615], [1.056, 3.74, 8.187], [10.162, 7.538, 12.336], [9.045, 8.014, 8.445], [8.076, 9.159, 7.867], [1.746, 5.785, 24.469], [1.468, 3.243, 16.851], [8.742, 5.785, 24.465], [8.657, 8.678, 19.058], [8.818, 7.2, 20.551], [3.52, 6.073, 20.347], [2.744, 0.185, 16.352], [7.008, 0.858, 20.466], [8.735, 2.975, 24.525], [1.74, 0.534, 24.475], [-0.007, 1.826, 24.103], [-0.003, 0.573, 22.519], [8.942, 3.378, 19.316], [8.748, 9.664, 23.005], [8.746, 0.536, 24.477], [-0.008, 3.299, 22.717], [3.494, 7.074, 24.101], [1.772, 4.687, 20.798], [5.212, 9.849, 20.849], [5.243, 8.224, 24.528], [7.062, 6.062, 20.355], [5.239, 0.534, 24.461], [8.14, 4.758, 16.686], [7.001, 0.567, 22.519], [1.744, 4.412, 22.998], [8.618, 4.632, 20.882], [3.02, 2.252, 19.468], [6.945, 7.513, 18.844], [4.966, 3.121, 19.24], [5.194, 1.834, 20.715], [8.739, 4.41, 22.999], [6.98, 5.821, 22.519], [0.174, 6.255, 20.332], [3.486, 0.597, 20.473], [3.627, 4.612, 18.875], [5.237, 4.414, 23.002], [1.746, 2.977, 24.526], [-0.051, 4.805, 18.937], [1.744, 8.227, 24.527], [6.97, 2.416, 18.964], [9.951, 10.266, 18.652], [3.6, 10.009, 18.788], [6.998, 8.545, 22.716], [8.748, 1.896, 20.692], [5.239, 5.782, 24.48], [8.711, 9.868, 20.879], [3.482, 0.565, 22.514], [1.91, 7.204, 20.348], [5.244, 9.656, 22.998], [5.236, 2.975, 24.526], [1.684, 10.295, 20.859], [3.495, 8.541, 22.708], [6.983, 10.082, 18.921], [3.489, 1.825, 24.095], [1.728, 3.771, 18.764], [3.491, 3.289, 22.7], [4.779, 1.596, 17.571], [6.993, 7.074, 24.103], [-0.003, 8.545, 22.706], [-0.002, 5.822, 22.514], [6.986, 3.295, 22.706], [-0.131, 0.62, 20.379], [-0.004, 7.078, 24.097], [1.745, 9.663, 23.0], [3.498, 5.818, 22.517], [5.324, 8.648, 19.135], [3.666, 7.529, 15.726], [5.22, 7.18, 20.643], [6.989, 1.828, 24.097], [8.749, 8.224, 24.529], [-0.22, 7.445, 18.483], [5.44, 4.575, 20.695], [6.347, 8.327, 15.523], [2.378, 9.012, 14.809], [7.59, 5.003, 18.534], [5.229, 9.561, 17.079], [1.234, 4.959, 15.545], [8.116, 6.847, 12.751], [6.968, 1.286, 16.902], [0.41, 1.066, 16.871], [1.426, 3.499, 12.737], [8.995, 3.063, 17.175], [0.328, 2.272, 19.265], [4.436, 5.194, 16.269], [8.616, 8.423, 16.916], [6.733, 10.274, 12.133], [6.849, 10.379, 9.764], [9.724, 6.034, 16.24]]}, "run_times": ["melt and quench of 2 cells with the learned potential PET-MAD, 64 runs (160 atoms): 2,044 to 4,398 s each on 4 vCPUs (AMD EPYC, Intel Xeon).", "r²SCAN relaxation, 128 runs (160 atoms): 132 to 1,260 s each on 16 vCPUs (AMD EPYC, Intel Xeon).", "HSE06 single point, 4 runs (160 atoms): 402 to 963 s each on 16 vCPUs (AMD EPYC, Intel Xeon)."]}